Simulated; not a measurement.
{"material": "amorphous Sb₃₉Ge₂₂Se₃₉", "family": "selector and phase-change alloys", "design": {"base": "Sb", "second": "Se", "second_percent": 39, "third": "Ge", "third_percent": 22, "fourth": null, "fourth_percent": 0}, "nominal_atomic_percent": {"Ge": 22.0, "Sb": 39.0, "Se": 39.0}, "method": "One cell of this glass, which learned potentials quenched from the melt and DFT then relaxed. One cell's values scatter about the glass's. The melts were cooled under a load, which was chosen to bring six trial glasses near their measured densities. So fast a quench leaves more disorder than a real glass has, and the composition may really crystallise or unmix. VASP then calculated the cells in r²SCAN+rVV10 at one k-point, without spin. A cell counts as relaxed if no force is over 0.15 eV/Å. A learned potential proposes how the ions follow a strain or a field, and directions in which it slides are pinned. That can leave one cell's modulus a fifth too high. The moduli are Voigt's averages, an upper bound. Neighbours are counted within 0.4 Å of the sum of their covalent radii but not across four-membered rings, and their means are over the atoms. The mean bond length averages each kind of bond's median. The formation energy is from the elements' crystals and molecules, whose runs had their own cutoff and k-meshes, with no correction. The electrons' responses are plain r²SCAN's. The spectrum is of independent electrons on a finer mesh, with the empty bands raised by HSE06's shift. Tauc's line is fitted where α is 100,000 to 400,000 per cm. The index is at 1550 nm, from that spectrum alone. The index leaves out the defects' absorption, below the Tauc gap or under 0.25 eV in r²SCAN. A nearly gapless cell's index can be a fifth from the others'.", "check_against_measurements": {"summary": "Against measurements on chalcogenide films and glasses, this method's mean error, and its root-mean-square error in a change, were: density 3% low and 4% (32 cases, and 1 with no value); Young's modulus 14% low and 20% (32 cases); index 7% high and 11% (18 cases); dielectric constant κ 4% high and 24% (8 cases, and 2 with no value); Tauc gap 22% low and 29% (27 cases). Over amorphous materials of all sorts, they were 1% high and 2% for 50 bond lengths, and 1% high and 13% for 53 coordination numbers. Between like materials the Tauc gap did no better than predicting no change. There were too few cases to judge dielectric constant κ. No formation energy or thermal conductivity was compared.", "properties": {"density": {"bar": "met", "least_change_taken_as_resolved": "10%"}, "Young's modulus": {"bar": "missed, with an error in a change of 20%, against a bar of 13% and 44% for predicting no change", "least_change_taken_as_resolved": "22%"}, "refractive index": {"bar": "missed, with an error in a change of 11%, against a bar of 3.5% and 22% for predicting no change", "least_change_taken_as_resolved": "13%"}, "mean bond length": {"bar": "missed, with an error in a change of 2.7% among films, against a bar of 2% and 22% for predicting no change", "least_change_taken_as_resolved": "4%"}, "mean coordination number": {"bar": "missed, with an error in a change of 13% (15% among films), against a bar of 10% and 69% for predicting no change", "least_change_taken_as_resolved": "17%"}}, "failed": {"Tauc gap, between like materials": "an error in a change of 29%, against a bar of 9% and 24% for predicting no change"}}, "atoms_in_the_cell": {"Ge": 22, "Sb": 38, "Se": 38}, "density_g_per_cm3": 5.295, "youngs_modulus_gpa": 24.103, "mean_coordination": 2.939, "mean_bond_length_angstrom": 2.664, "formation_energy_ev_per_atom": -0.049, "bulk_modulus_gpa": 18.691, "shear_modulus_gpa": 9.378, "failures": [], "structure_from_the_learned_potential": {"cubic_cell_side_angstrom": 14.142, "positions_angstrom": {"Ge": [[1.177, 10.287, 1.126], [6.799, 8.295, 9.851], [14.067, 8.368, 6.878], [10.465, 12.249, 6.594], [12.105, 1.149, 6.113], [2.417, 3.197, 2.738], [13.532, 12.94, 1.327], [0.867, 2.534, 6.082], [4.517, 8.69, 13.965], [3.504, 5.724, 4.622], [6.551, 10.001, 7.172], [13.851, 1.318, 1.93], [5.73, 0.414, 3.811], [10.057, 12.866, 13.919], [9.601, 1.15, 3.412], [4.945, 3.691, 2.943], [0.683, 4.693, 13.582], [11.951, 9.242, 9.963], [2.768, 0.332, 10.861], [1.902, 9.357, 9.486], [0.227, 12.223, 9.146], [4.713, 12.024, 1.577]], "Sb": [[5.659, 7.936, 3.527], [12.182, 4.663, 13.608], [3.597, 7.019, 7.904], [7.247, 8.158, 1.127], [11.917, 10.106, 1.362], [6.009, 0.167, 9.768], [8.315, 1.879, 10.154], [10.776, 13.347, 10.529], [9.721, 2.346, 1.011], [3.388, 13.448, 7.379], [3.097, 13.972, 0.751], [6.685, 2.89, 12.29], [11.934, 5.276, 9.595], [7.107, 5.607, 4.408], [12.16, 3.467, 2.183], [6.92, 10.295, 4.51], [1.648, 6.779, 0.86], [9.196, 5.997, 9.469], [7.619, 1.575, 6.407], [13.882, 7.925, 4.137], [6.973, 11.213, 0.246], [7.377, 3.987, 8.444], [8.142, 12.073, 10.427], [5.154, 4.339, 10.328], [8.433, 5.451, 12.185], [9.932, 8.301, 2.452], [11.694, 2.966, 11.289], [12.742, 10.584, 4.108], [7.587, 5.32, 1.48], [5.892, 6.729, 11.8], [9.472, 6.584, 5.865], [9.175, 9.315, 10.677], [11.467, 6.264, 3.779], [9.582, 9.322, 5.073], [9.97, 7.815, 13.01], [0.19, 2.716, 10.128], [12.455, 7.156, 11.713], [3.626, 1.829, 8.825]], "Se": [[6.778, 7.552, 7.527], [11.42, 11.603, 12.457], [5.406, 10.193, 9.288], [0.502, 0.555, 11.54], [1.617, 4.487, 11.409], [5.095, 1.982, 5.456], [11.822, 8.439, 7.704], [7.889, 13.462, 13.099], [1.479, 2.619, 0.506], [9.121, 3.042, 4.795], [5.995, 13.13, 7.391], [2.353, 8.192, 12.894], [4.32, 0.443, 12.684], [1.079, 10.532, 7.321], [3.022, 12.309, 9.782], [11.77, 11.721, 8.736], [5.098, 4.995, 0.816], [4.414, 12.638, 3.942], [9.807, 11.871, 1.869], [0.937, 7.038, 8.665], [13.279, 7.375, 1.157], [10.216, 0.542, 7.49], [1.205, 4.967, 3.787], [8.713, 10.918, 7.95], [1.353, 1.291, 3.822], [1.252, 12.351, 13.811], [7.975, 13.71, 4.386], [11.683, 0.052, 4.002], [3.531, 9.938, 1.914], [14.101, 0.275, 6.957], [11.329, 0.704, 13.946], [0.767, 11.854, 3.186], [5.102, 10.675, 12.655], [12.659, 3.396, 5.842], [0.017, 10.282, 10.808], [5.769, 1.481, 1.744], [3.612, 4.676, 6.875], [3.124, 8.034, 5.582]]}}, "structure_relaxed_by_dft": {"cubic_cell_side_angstrom": 14.249, "positions_angstrom": {"Ge": [[0.89, 10.542, 1.563], [6.889, 8.434, 9.898], [0.149, 8.604, 7.056], [10.62, 12.425, 6.735], [11.955, 1.257, 6.161], [2.365, 3.336, 2.697], [13.317, 13.184, 1.611], [0.695, 2.485, 6.267], [4.497, 8.471, 13.83], [3.717, 5.784, 4.557], [6.724, 9.934, 7.077], [13.66, 1.544, 1.999], [5.573, 0.212, 3.862], [10.001, 12.771, 14.097], [9.429, 1.309, 3.428], [4.976, 3.529, 2.885], [0.596, 4.665, 13.519], [12.283, 9.657, 10.128], [2.767, 0.26, 11.039], [2.234, 9.369, 9.768], [0.646, 12.304, 9.188], [4.407, 11.994, 1.596]], "Sb": [[5.928, 8.08, 3.398], [12.176, 4.804, 13.366], [3.776, 6.935, 7.879], [7.785, 8.079, 1.17], [12.036, 10.302, 1.6], [6.088, 0.469, 10.254], [8.515, 2.025, 10.385], [10.77, 13.388, 10.736], [9.486, 2.27, 0.896], [3.67, 13.96, 7.29], [2.748, 13.97, 0.893], [6.408, 2.679, 12.223], [12.109, 5.518, 9.503], [7.178, 5.691, 4.49], [11.847, 3.627, 1.872], [7.192, 10.359, 4.478], [1.626, 6.782, 0.585], [9.36, 6.11, 9.755], [7.502, 1.397, 6.57], [14.204, 8.233, 4.386], [6.661, 11.141, 0.223], [7.712, 4.085, 8.568], [8.157, 12.081, 10.414], [5.366, 4.581, 10.281], [8.749, 5.645, 12.54], [10.349, 8.133, 2.558], [11.891, 3.085, 11.03], [12.781, 10.754, 4.422], [7.743, 5.2, 1.632], [6.147, 6.816, 11.928], [9.694, 6.512, 5.801], [9.361, 9.382, 10.452], [12.032, 6.189, 3.95], [9.816, 9.271, 5.114], [10.134, 8.128, 12.96], [0.323, 2.625, 10.031], [12.663, 7.321, 11.713], [3.773, 1.945, 9.173]], "Se": [[7.028, 7.562, 7.595], [11.429, 11.568, 12.596], [5.423, 10.245, 9.066], [0.437, 0.488, 11.524], [1.676, 4.38, 11.399], [4.816, 1.768, 5.48], [12.165, 8.734, 7.808], [7.768, 13.274, 13.32], [1.286, 2.631, 0.525], [9.015, 3.075, 4.931], [6.108, 13.184, 7.423], [2.455, 7.938, 12.563], [4.122, 0.257, 13.003], [1.551, 10.549, 7.439], [3.203, 12.481, 9.807], [11.992, 12.097, 8.826], [5.287, 4.874, 0.804], [4.426, 12.425, 4.001], [9.718, 11.72, 1.93], [1.143, 7.149, 8.737], [13.422, 7.439, 0.956], [10.097, 0.558, 7.603], [1.368, 5.321, 3.574], [8.801, 11.085, 7.926], [1.133, 1.55, 3.85], [0.829, 12.462, 14.11], [7.912, 13.89, 4.497], [11.509, 0.201, 4.025], [3.265, 9.896, 1.818], [13.932, 0.244, 6.92], [11.193, 0.586, 14.078], [0.627, 12.208, 3.466], [5.059, 10.556, 12.556], [12.622, 3.496, 6.135], [0.323, 10.489, 10.931], [5.56, 1.238, 1.764], [3.505, 4.653, 6.789], [3.483, 8.093, 5.572]]}}, "run_times": ["melt and quench on a learned NEP in LAMMPS, and an anneal on PET-MAD-S 1.6, 6 runs (98 to 102 atoms): 1,105 to 1,351 s each on 4 vCPUs (AMD EPYC).", "r²SCAN+rVV10 relaxation in VASP, 6 runs (98 to 102 atoms): 375 to 1,826 s each on 16 vCPUs (AMD EPYC, Intel Xeon).", "r²SCAN response to a field in VASP, 3 runs (98 to 102 atoms): 2,916 to 3,822 s each on 16 vCPUs (AMD EPYC).", "r²SCAN+rVV10 force constants in VASP, 2 runs (98 atoms): 388 to 588 s each on 16 vCPUs (AMD EPYC, Intel Xeon).", "r²SCAN+rVV10 elastic constants in VASP, 6 runs (98 to 102 atoms): 631 to 1,219 s each on 16 vCPUs (AMD EPYC, Intel Xeon).", "HSE06 levels in VASP, 4 runs (98 to 102 atoms): 154 to 420 s each on 16 vCPUs (AMD EPYC, Intel Xeon).", "r²SCAN optical spectrum in VASP, 4 runs (98 to 102 atoms): 313 to 757 s each on 16 vCPUs (AMD EPYC, Intel Xeon).", "r²SCAN response to a field in VASP, with no result: 4,771 s on 16 vCPUs (AMD EPYC)."]}